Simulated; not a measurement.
{"material": "amorphous Al₄₂Ba₃₅Si₂₃ oxide", "family": "silicate glasses and oxynitrides", "design": {"base": "Al", "second": "Si", "second_percent": 23, "third": "Ba", "third_percent": 35, "fourth": null, "fourth_percent": 0, "nitrogen": 0}, "nominal_atomic_percent": {"Al": 17.21, "Ba": 14.34, "O": 59.02, "Si": 9.43}, "method": "The learned potential PET-MAD-S 1.6 cooled 6 melts of about 102 atoms (starting temperature 4000 to 4500 K) at 88 to 98 K/ps, with its pressure corrected to DFT's, to 45% of their starting temperature, and then to 300 K in a few ps. r²SCAN+rVV10 then relaxed each glass's atoms and volume at 0 K. Springs kept the hot anions from pairing. So fast a quench leaves more disorder than a real glass has, and the composition may really crystallise or unmix. VASP then calculated the cells in r²SCAN+rVV10 at one k-point, without spin. A cell counts as relaxed if no force is over 0.15 eV/Å. A learned potential proposes how the ions follow a strain or a field, and directions in which it slides are pinned. That can leave one cell's modulus a fifth too high. The moduli are Voigt's averages, an upper bound. Neighbours are counted within 1.32 times the cation's usual distance to its three nearest anions, and their means are over the cations. The mean bond length averages each kind of bond's median. The formation energy is from the elements' crystals and molecules, whose runs had their own cutoff and k-meshes, with no correction. The electrons' responses are plain r²SCAN's. The spectrum is of independent electrons on a finer mesh, with the empty bands raised by HSE06's shift. Tauc's line is fitted where α is 30,000 to 200,000 per cm, and no gap is given where it ends well below the cells' lowest transitions. The index is at 633 nm, from ε∞ in a finite field, with that spectrum's dispersion.", "check_against_measurements": {"summary": "Against measurements on dense films and bulk glasses of oxides and oxynitrides, this method's mean error, and its root-mean-square error in a change, were: density 1% low and 5% (45 cases); Young's modulus 18% low and 21% (29 cases); index 1% high and 3% (34 cases); dielectric constant κ 3% low and 37% (76 cases); Tauc gap 13% low and 23% (31 cases, and 1 with no value). Over amorphous materials of all sorts, they were 1% high and 2% for 50 bond lengths, and 1% high and 13% for 53 coordination numbers. No formation energy or thermal conductivity was compared.", "properties": {"density": {"bar": "met", "least_change_taken_as_resolved": "12%"}, "Young's modulus": {"bar": "missed, with an error in a change of 21% (23% among films), against a bar of 11% and 64% for predicting no change", "least_change_taken_as_resolved": "26%"}, "refractive index": {"bar": "missed, with an error in a change of 4.1% among films, against a bar of 3.5% and 19% for predicting no change", "least_change_taken_as_resolved": "7%"}, "dielectric constant κ": {"bar": "missed, with an error in a change of 37% (45% among films), against a bar of 15% and 90% for predicting no change", "least_change_taken_as_resolved": "45%"}, "Tauc gap": {"bar": "missed, with an error in a change of 23%, against a bar of 9% and 39% for predicting no change", "least_change_taken_as_resolved": "26%"}, "mean bond length": {"bar": "missed, with an error in a change of 2.7% among films, against a bar of 2% and 22% for predicting no change", "least_change_taken_as_resolved": "4%"}, "mean coordination number": {"bar": "missed, with an error in a change of 13% (15% among films), against a bar of 10% and 69% for predicting no change", "least_change_taken_as_resolved": "17%"}}}, "density_g_per_cm3": {"mean": 3.922, "standard_error": 0.036, "cells": 6}, "youngs_modulus_gpa": {"mean": 64.032, "standard_error": 1.122, "cells": 5}, "refractive_index": {"mean": 1.68, "standard_error": 0.006, "cells": 4}, "static_dielectric_constant": {"mean": 10.54, "standard_error": 0.427, "cells": 4}, "tauc_gap_ev": {"mean": 5.7, "standard_error": 0.086, "cells": 4}, "mean_coordination": {"mean": 5.19, "standard_error": 0.036, "cells": 6}, "mean_bond_length_angstrom": {"mean": 2.25, "standard_error": 0.005, "cells": 6}, "formation_energy_ev_per_atom": {"mean": -3.23, "standard_error": 0.004, "cells": 6}, "reuss_lower_bound_on_youngs_modulus_gpa": 54.66, "neighbours": {"Al": {"O": {"number": 4.113, "median_distance_angstrom": 1.763}}, "Ba": {"O": {"number": 7.273, "median_distance_angstrom": 2.805}}, "O": {"Al": {"number": 1.201, "median_distance_angstrom": 1.763}, "Ba": {"number": 1.763, "median_distance_angstrom": 2.805}, "Si": {"number": 0.639, "median_distance_angstrom": 1.632}}, "Si": {"O": {"number": 4.0, "median_distance_angstrom": 1.632}}}, "spectrum": {"note": "Near and below the gap it includes the defect states that so fast a quench leaves.", "photon_energy_ev": [4.7, 5.2, 5.7, 6.2, 6.7, 7.2, 7.7, 8.2, 8.7], "epsilon_2": [0.0, 0.004, 0.036, 0.121, 0.353, 0.715, 1.153, 1.646, 2.088]}, "notes_on_the_results": {"remarks": ["Cell 4 gave no elastic constants. They came out unstable, which this method's noise can cause.", "HSE06's highest filled and lowest empty levels at Γ, which may be a defect's, lie 5.31, 4.54, 5.19, 5.37 eV apart in the cells. It puts the six levels on each side of the gap 1.07 eV further apart, on average, than r²SCAN does.", "Tauc's line is fitted to the cells' mean r²SCAN spectrum of independent electrons, raised by that much, where α is 30,000 to 200,000 cm⁻¹. α first reaches 10,000 cm⁻¹ at 5.90 eV and 100,000 cm⁻¹ at 7.05 eV.", "The cells' own indices are 1.679, 1.668, 1.675, 1.698, and those cells' mean density is 3.961 g/cm³."]}, "run_times": ["melt and quench on the learned potential PET-MAD-S 1.6 (with VASP's single points, to correct its pressure), 6 runs (98 to 105 atoms): 4,172 to 11,579 s each on 4 vCPUs (AMD EPYC, Intel Xeon).", "r²SCAN+rVV10 relaxation in VASP, 6 runs (98 to 105 atoms): 538 to 1,623 s each on 16 vCPUs (AMD EPYC, Intel Xeon).", "r²SCAN response to a field in VASP, 4 runs (98 to 105 atoms): 1,173 to 1,836 s each on 16 vCPUs (AMD EPYC).", "r²SCAN+rVV10 force constants in VASP, 4 runs (98 to 105 atoms): 520 to 1,247 s each on 16 vCPUs (AMD EPYC, Intel Xeon).", "r²SCAN+rVV10 elastic constants in VASP, 5 runs (98 to 105 atoms): 836 to 1,800 s each on 16 vCPUs (AMD EPYC, Intel Xeon).", "HSE06 levels in VASP, 4 runs (98 to 105 atoms): 184 to 355 s each on 16 vCPUs (AMD EPYC, Intel Xeon).", "r²SCAN optical spectrum in VASP, 4 runs (98 to 105 atoms): 561 to 1,438 s each on 16 vCPUs (AMD EPYC, Intel Xeon).", "r²SCAN+rVV10 elastic constants in VASP, with no result: 815 s on 16 vCPUs (Intel Xeon)."]}